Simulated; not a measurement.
{"formula": "Au4InGaSn2", "space_group": "Imma", "property": "Mössbauer parameters", "of": {"nucleus": "197Au"}, "method": {"name": "r²SCAN", "program": "dft", "known_error": "Those of linear gold(I) were 11 to 38% too small, and those of square-planar gold(III) up to 1.9 mm/s off, most of all where the measured one is near zero."}, "notes": ["Spin–orbit coupling is left out, which can move the gradients at and beside Au, In and Sn. In our tests it moved some heavy elements' by next to nothing, and Bi's in Bi₂Se₃ by over half.", "The line was fitted to shifts from −1.47 to +2.45 mm/s, so one outside that range may be further off."], "caution": "Some of these results are doubtful; see the notes after them.", "structure": {"cell": {"a": 8.095, "b": 7.763, "c": 11.218}, "sites": [["Au", "8h", 0, 0.0192, 0.25], ["Au", "8i", 0.2502, 0.25, 0.4902], ["In", "4a", 0, 0, 0], ["Ga", "4c", 0.25, 0.25, 0.25], ["Sn", "4b", 0, 0, 0.5], ["Sn", "4d", 0.25, 0.25, 0.75]], "relaxed_in": "r²SCAN", "starting_structure": "a calculated one from the Alexandria database"}, "values": {"sites": {"Au1": {"isomer_shift_mm_per_s": null, "quadrupole_splitting_mm_per_s": 0.1, "Vzz_1e21_V_per_m2": 0.91, "asymmetry": 0.41, "Vzz_axis": "at 52° to its shortest bond (to Ga)"}, "Au2": {"isomer_shift_mm_per_s": null, "quadrupole_splitting_mm_per_s": -0.24}}}, "ground_state": {"method": "r²SCAN", "program": "dft", "energy_above_hull_meV_per_atom": 79, "magnetic_order": "none"}, "notes_on_the_results": {"notes": ["The parameters are for atoms at rest. Velocities are for the γ ray of 77.3 keV. The splitting has the sign of eQVzz, for the ground level's tabulated quadrupole moment Q of +547 mb (Stone, IAEA, INDC(NDS)-0833, 2021). A site's number counts its element's sites in the structure's order.", "At Au1 the isomer shift comes out as +5.32 mm/s.", "At Au1, a coarser mesh of k-points changes the quadrupole splitting by 0.02 mm/s.", "At Au2 the isomer shift comes out as +5.56 mm/s.", "At Au2, a coarser mesh of k-points changes the quadrupole splitting by 0.08 mm/s.", "So its gradient, in 10²¹ V/m², isn't given as a value: Vzz = −2.21 at 81° to its shortest bond (to Ga) and η = 0.45.", "By Löwdin's projections in the DFT code, Au1's d orbitals hold 9.62 electrons, and dxy + dx²−y² − (dxz + dyz)/2 − dz² is −0.01, with z along the axis of Vzz; Au2's d orbitals hold 9.62 electrons, and dxy + dx²−y² − (dxz + dyz)/2 − dz² is +0.01, with z along the axis of Vzz. These counts move charge from anions to cations, so they compare only between sites with like neighbours, and to about 0.03 electron. A positive imbalance makes Vzz more positive, but uneven p orbitals, which aren't counted, often outweigh it.", "The isomer shift is against a source in Pt, from the density at the nucleus by a straight line that is fitted to the measured shifts of 12 sites. It misses those by nearly a fifth of their range, so the shift isn't given as a value."]}, "run_times": {"this_property": ["r²SCAN single point with electric field gradients (16 atoms, 8×8×8 k-mesh): 2.5 min on 4 vCPUs (Intel Xeon).", "r²SCAN single point with electric field gradients on a coarser k-mesh as a check (16 atoms, 288 k-points): 50 s on 4 vCPUs (Intel Xeon).", "r²SCAN single point (16 atoms, 288 k-points): 48 s on 16 vCPUs (Intel Xeon).", "Together these used 26 vCPU-minutes."]}}